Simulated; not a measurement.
{"formula": "K2MnVBr6", "space_group": "P2_1/c", "property": "band gap", "method": {"name": "HSE06, without phonons or spin–orbit coupling", "program": "dft", "known_error": "In our tests on 44 magnetic insulators of 3d metals, HSE06 missed the measured gap, mostly an edge of absorption, by 0.7 eV on average, and was usually too wide."}, "notes": ["Excitations within a partly filled d shell can absorb light far below this gap.", "Coordinates of k are in the reciprocal axes of the conventional cell.", "The remaining notes are on the crystal's structure and ground state.", "r²SCAN+U+rVV10 can choose the wrong magnetic order, or give one to a crystal that really has none."], "structure": {"cell": {"a": 7.202, "b": 7.484, "c": 12.653, "beta": 124.64}, "sites": [["K", "4e", 0.2751, 0.0736, 0.7502], ["Mn", "2a", 0, 0, 0], ["V", "2d", 0.5, 0, 0.5], ["Br", "4e", 0.1679, 0.0062, 0.2511], ["Br", "4e", 0.2371, 0.6975, 0.0401], ["Br", "4e", 0.3458, 0.2002, 0.0399]], "relaxed_in": "r²SCAN+U+rVV10 (U = 1.7 eV on Mn and 1 eV on V)", "starting_structure": "a calculated one from the Alexandria database"}, "values": {"band_gap_eV": 3.43, "gap_type": "direct", "valence_top_at": "Γ", "conduction_bottom_at": "Γ", "least_direct_gap_eV": 3.43, "sizes_of_the_largest_moments_within_atomic_spheres_μB": {"Mn": 4.56, "V": 2.63}}, "ground_state": {"method": "r²SCAN+U+rVV10", "program": "dft", "energy_above_hull_meV_per_atom": 32, "band_gap_eV": 2.48, "magnetic_order": "ferromagnetic"}, "notes_on_the_results": {"notes": ["Both edges belong to the majority spin.", "The valence bands are as high at the zone-boundary point k = (0.5, 0.5, −0.5), to within 0.01 eV."]}, "run_times": {"this_property": ["HSE06 single point with band energies (20 atoms, 18 k-points, bands at 6 k-points, spin-polarised): 75 s on 32 vCPUs (Intel Xeon)."]}}